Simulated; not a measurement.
{"formula": "Mg3HfCo8", "space_group": "R3m", "property": "Bader charges", "method": {"name": "r²SCAN, with Bader's analysis of the density", "program": "our DFT code", "known_error": "In our tests on over 100 crystals, our DFT code's and VASP's mean charges of an element differed by 0.01 e in the median, and by about 0.3 e at most, in perchlorates, where our DFT code's match a calculation with all the electrons."}, "notes": ["Sites are numbered by element in the order of the structure's list, and are given only where an element's atoms differ by 0.05 e or more.", "A Bader charge is not an oxidation state: in a salt it's usually smaller, and in an alloy it also counts how the atoms share the space.", "Our own script averages the atoms' charges, and gives any maximum of the density on a bond between two like atoms of a non-metal or metalloid to those atoms.", "Electrons between the atoms, as in an electride, count as an atom's unless the density has a maximum there.", "The values leave out spin–orbit coupling.", "The remaining notes are on the crystal's structure and ground state.", "r²SCAN puts the magnetic metals Cr, Fe and Co too low in energy beside many of their compounds, so one that has been made can seem unstable, most of all where that element is among its competing phases.", "r²SCAN can give a metal moments that are too large, or that the real one lacks, and can choose the wrong order."], "values": {"mean_charges_e": {"Mg": 1.57, "Hf": 1.41, "Co": -0.77}, "charges_of_unlike_sites_e": {"Co1": -0.73, "Co2": -0.81, "Co3": -0.75, "Co4": -0.78}, "mean_basin_volumes_Å3": {"Mg": 5.5, "Hf": 14.5, "Co": 16.1}}, "structure": {"cell": {"a": 4.847, "c": 23.604}, "sites": [["Mg", "3a", 0, 0, 0], ["Mg", "3a", 0, 0, 0.1232], ["Mg", "3a", 0, 0, 0.4948], ["Hf", "3a", 0, 0, 0.622], ["Co", "3a", 0, 0, 0.3103], ["Co", "3a", 0, 0, 0.8091], ["Co", "9b", 0.1668, 0.8332, 0.8934], ["Co", "9b", 0.1668, 0.8332, 0.3927]], "relaxed_in": "r²SCAN", "starting_structure": "a guess, made by putting other elements into a known structure and scaling its cell"}, "ground_state": {"method": "r²SCAN", "program": "our DFT code", "energy_above_hull_meV_per_atom": 12, "magnetic_order": "ferromagnetic"}, "run_times": {"this_property": ["Our DFT code, r²SCAN single point with Bader charges (12 atoms, 500 k-points, spin-polarised): 1.9 min on 16 vCPUs (Intel Xeon)."]}}